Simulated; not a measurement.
{"formula": "ZnTe", "space_group": "F-43m", "property": "a dopant's or impurity's charge states, levels and formation energy", "of": {"defect": "Cr on Zn's site"}, "series": ["Guests on Zn's site in ZnTe (F-43m)", "Cr on Zn's site in different crystals"], "results": {"r²SCAN+rVV10": {"method": {"name": "r²SCAN+rVV10 supercell at one k-point, searched from several starting structures in PBEsol, corrected for its size, and set against HSE06's band edges, with the energies of the states that are stable or nearly so from a larger supercell of 128 atoms", "program": "VASP 6.6.1 for the supercells and the alignment of the band edges, and our DFT code for the host's permittivities, gap in HSE06 and competing phases, with our own scripts for the search, the relaxations and the size correction", "known_error": "As it's run here, against 45 measured levels of 3d metals on a site (19 in Si or Ge), this method was 0.21 eV off on average, or 17% of the gap (101% at worst), and mostly too high, where guessing mid-gap is 24% off. Any that it didn't find in the gap (8) count as at its edge. That missed our pass mark, since it often mistook the change from one guest to another. As it's run here, 30 levels of 3d metals were 0.19 eV from measured ones on average, or 22% of their mean depth, and mostly too high. Any that it didn't find in the gap (1) count as at its edge. The tests of the method as it's run here weren't blind: the calculation, and our rules for which values count, were refined after results on those cases had been seen, though nothing was fitted to them. With earlier builds and no larger supercell, a blind test passed our mark on 28 levels of Ti to Cu, nearly all in tetrahedral semiconductors, whose depths were 0.18 eV from measured ones on average (21% of the mean depth), though both in gaps of over 3.5 eV were 0.8 eV too high. Formation energies were checked only for 8 interstitial 3d metals in Si, and were 0.43 eV (16%) from measured ones on average, and mostly too low.", "formation_energies": "They are VASP's, all raised by 0.02 eV, which is our DFT code's difference from it on single points at a charge of 0, each with its own elements. That is because VASP's PAW files here are lighter."}, "values": {"host_band_gap_in_HSE06_eV": 2.32, "stable_charges": [1, 0, -1], "further_charges_may_be_stable": true, "transition_levels": [{"charges": "+1/0", "above_valence_band_eV": 0.41, "below_conduction_band_eV": 1.91}, {"charges": "0/-1", "above_valence_band_eV": 1.26, "below_conduction_band_eV": 1.06}], "formation_energy_with_fermi_level_at_valence_band_top_eV": {"+2": 1.08, "+1": 0.53, "0": 0.94, "-1": 2.2}, "formation_energy_with_fermi_level_in_mid_gap_eV": 0.94, "growth_for_these_energies": {"favours_the_defect": "most", "chemical_potentials_from_elements_at_0_K_eV": {"Cr": 0.0, "Zn": -0.26}, "in_equilibrium_with": ["elemental Cr", "solid Cr₃Te₄ from the Materials Project"]}, "unpaired_electrons": {"+1": 3, "0": 4, "-1": 5}, "capture_of_a_carrier": {"charge_before": -1, "captures": "hole", "zero_phonon_line_eV": 1.26, "relaxation_energy_eV": 0.12, "mean_phonon_energy_meV": null, "huang_rhys_factor": null, "classical_barrier_to_nonradiative_capture_eV": null, "emission_peak_if_radiative_eV": 1.15, "emission_width_at_300_K_eV": 0.18}}, "bader_charges": {"method": "Bader's partition of r²SCAN+rVV10's density in our DFT code, on VASP's structures and spins, in units of e. They are usually much smaller than formal charges.", "by_the_cell's_charge": {"+1": {"guest": 0.99, "atom_that_it_replaces": 0.6, "nearest_neighbours": [{"element": "Te", "count": 4, "mean_charge": -0.63, "in_the_perfect_crystal": -0.6}]}, "0": {"guest": 0.91, "atom_that_it_replaces": 0.6, "nearest_neighbours": [{"element": "Te", "count": 4, "mean_charge": -0.68, "in_the_perfect_crystal": -0.6}]}, "−1": {"guest": 0.69, "atom_that_it_replaces": 0.6, "nearest_neighbours": [{"element": "Te", "count": 4, "mean_charge": -0.7, "in_the_perfect_crystal": -0.6}]}}}, "second_code": {"method": "Our DFT code repeated the stable states in r²SCAN+rVV10 as single points on VASP's structures and spins, with its own PAW files and its own energies of the elements. It then searched each for a lower electronic state, with the spin free and the atoms held. The structures, the band edges, any change in a larger supercell and any hydrogen-like estimate are taken from the first calculation, so those aren't checked.", "levels_above_valence_band": {"(+1/0)": {"VASP_eV": 0.41, "dft_eV": 0.42, "difference_as_percent_of_the_gap": 0.6}, "(0/−1)": {"VASP_eV": 1.26, "dft_eV": 1.29, "difference_as_percent_of_the_gap": 1.2}}, "formation_energy_from_the_elements_in_mid_gap": {"VASP_eV": 1.18, "dft_eV": 1.2, "difference_as_percent": 2.1}, "search_by_charge": {"+1": "It found no state more than 0.05 eV lower.", "0": "It found no state more than 0.05 eV lower.", "−1": "It found no state more than 0.05 eV lower."}}}, "HSE06": {"method": {"name": "HSE06 supercell at one k-point, with the atoms relaxed from where r²SCAN+rVV10 left them after a search in PBEsol, and corrected for its size, with r²SCAN+rVV10's changes of energy in a larger supercell of 128 atoms", "program": "Our DFT code, after the semilocal runs in VASP 6.6.1, with our own scripts for the search, the relaxations and the size correction", "known_error": "As it's run here, against 45 measured levels of 3d metals on a site (19 in Si or Ge), this method was 0.18 eV off on average, or 16% of the gap (101% at worst), where guessing mid-gap is 24% off. Any that it didn't find in the gap (7) count as at its edge. That missed our pass mark, since it often mistook the change from one guest to another. As it's run here, 30 levels of 3d metals were 0.18 eV from measured ones on average, or 21% of their mean depth. Any that it didn't find in the gap (5) count as at its edge. The tests of the method as it's run here weren't blind: the calculation, and our rules for which values count, were refined after results on those cases had been seen, though nothing was fitted to them."}, "values": {"host_band_gap_eV": 2.32, "stable_charges": [1, 0, -1], "transition_levels": [{"charges": "+1/0", "above_valence_band_eV": 0.08, "below_conduction_band_eV": 2.25}, {"charges": "0/-1", "above_valence_band_eV": 1.27, "below_conduction_band_eV": 1.05}], "capture_of_a_carrier": {"charge_before": -1, "captures": "hole", "zero_phonon_line_eV": 1.27, "relaxation_energy_eV": 0.13, "mean_phonon_energy_meV": null, "huang_rhys_factor": null, "classical_barrier_to_nonradiative_capture_eV": null, "emission_peak_if_radiative_eV": 1.14, "emission_width_at_300_K_eV": 0.19}}}, "DD-RSH-CAM": {"method": {"name": "DD-RSH-CAM supercell at one k-point, with the atoms relaxed from where r²SCAN+rVV10 left them after a search in PBEsol, and corrected for its size, with r²SCAN+rVV10's changes of energy in a larger supercell of 128 atoms", "program": "Our DFT code, after the semilocal runs in VASP 6.6.1, with our own scripts for the search, the relaxations and the size correction", "known_error": "As it's run here, against 42 measured levels of 3d metals on a site (19 in Si or Ge), this method was 0.23 eV off on average, or 19% of the gap (89% at worst), where guessing mid-gap is 24% off. Any that it didn't find in the gap (7) count as at its edge. That missed our pass mark, since it often mistook the change from one guest to another. It gave no value for 3 more. As it's run here, 27 levels of 3d metals were 0.44 eV from measured ones on average, or 51% of their mean depth. We count that as a miss. Any that it didn't find in the gap (7) count as at its edge. It gave no value for 3 more, which may be the harder ones. The tests of the method as it's run here weren't blind: the calculation, and our rules for which values count, were refined after results on those cases had been seen, though nothing was fitted to them."}, "values": {"stable_charges": null, "transition_levels": null}}}, "agreement": "The functionals r²SCAN+rVV10 and HSE06 agree that this defect can turn positive (a donor level) or negative (an acceptor level), and that it is stable at a charge of +1, 0 and −1. A level counts here however deep it is, and needn't dope the crystal. Further charges may be stable in r²SCAN+rVV10. The defect has no settled list of charges in DD-RSH-CAM. Of the levels that can be compared, (+1/0) differs most: r²SCAN+rVV10 and HSE06 put it 18% and 3% of the way up their gaps, and differ by 15% of the gap. Levels that aren't settled in DD-RSH-CAM are left out of this comparison, and may differ more. These results aren't independent: the hybrids start from r²SCAN+rVV10's structures and spins, or from each other's, and try no other charge, and r²SCAN+rVV10 takes HSE06's band edges.", "formation_energy_from_the_elements_in_mid_gap": {"about": "The guest comes from its element at 0 K, and any atom that it replaces returns to its own, so no compound limits their chemical potentials. The Fermi level is in the middle of HSE06's gap, and each method has its own lowest charge there. The elements have r²SCAN's structures and magnetic orders in each method, but for weak moments and moves worth under 0.05 eV, and any change that r²SCAN found in a larger supercell is added in each. Unless it's noted otherwise, the r²SCAN and rev-vdW-DF2 values are VASP's, shifted by our DFT code's difference from it on single points in r²SCAN. The HSE06 value comes from the same code and supercells as its levels, with no dispersion forces. The rev-vdW-DF2 value comes from single points in VASP on r²SCAN's structures and spins, at each charge within 0.5 eV of the lowest in r²SCAN. HSE06's and rev-vdW-DF2's formation energies haven't been checked against measurements. HSE06's value rests on elemental Cr, and a hybrid is poorly suited to a magnetic metal.", "r²SCAN+rVV10": {"program": "VASP, shifted towards our DFT code", "charge": 0, "energy_eV": 1.2}, "HSE06": {"program": "our DFT code", "charge": 0, "energy_eV": 0.88, "by_charge_with_fermi_level_at_valence_band_top_eV": {"+1": 0.8, "0": 0.88, "−1": 2.16}}, "rev-vdW-DF2": {"program": "VASP, shifted towards our DFT code", "charge": 0, "energy_eV": 1.7}, "agreement": {"on_the_sign": "they agree", "spread_eV": 0.82, "spread_as_percent_of_the_mean_size": 65}}, "explaining_quantities": {"about": "These are for the first supercell, and the charges that came out stable, except those whose energy is only an estimate. Each functional relaxes from the last one's structure, and stops once it's predicted to gain under 8 meV more (16 in r²SCAN, after its first step), so distances may be a few hundredths of an Å off its own minimum, or still the last one's. One k-point can split bonds that should be equal, by as much as 6% for a soft centre in a narrow gap, and so a splitting of that size doesn't show a real distortion. A guest's move off its site may be false too. Orbitals are Kohn–Sham ones at the supercell's one k-point, which misses the band edges, and count from that functional's own valence-band top with no correction for the cell's charge, so they aren't transition levels. The nearest atoms needn't all be bonded.", "host_band_edges_on_r²SCAN+rVV10's_structure_with_the_mean_potentials_aligned": {"r²SCAN+rVV10": {"valence_band_top_eV": 0.0, "conduction_band_bottom_eV": 1.84}, "HSE06": {"valence_band_top_eV": -0.28, "conduction_band_bottom_eV": 2.05}}, "host_static_permittivity_in_r²SCAN_principal_values": [10.3, 10.3, 10.3], "r²SCAN+rVV10": {"moments_and_shares": "within VASP's atomic spheres", "nearest_atoms_of_the_replaced_atom_Å": {"Te": [2.63, 2.63, 2.64, 2.64]}, "by_charge": {"+1": {"nearest_atoms_Å": {"Te": [2.66, 2.66, 2.68, 2.68]}, "guest_off_its_site_Å": 0.04, "largest_move_of_a_host_atom_Å": 0.1, "the_cell's_moment_μB": 3, "moment_on_the_guest_μB": 3.19, "highest_filled_orbital": {"eV": -0.15, "percent_on_the_guest": 1}, "lowest_empty_orbital": {"eV": 0.25, "percent_on_the_guest": 57}}, "0": {"nearest_atoms_Å": {"Te": [2.68, 2.68, 2.7, 2.7]}, "guest_off_its_site_Å": 0.01, "largest_move_of_a_host_atom_Å": 0.08, "the_cell's_moment_μB": 4, "moment_on_the_guest_μB": 3.43, "highest_filled_orbital": {"eV": 0.31, "percent_on_the_guest": 62}, "lowest_empty_orbital": {"eV": 0.75, "percent_on_the_guest": 63}}, "-1": {"nearest_atoms_Å": {"Te": [2.69, 2.69, 2.69, 2.69]}, "guest_off_its_site_Å": 0.03, "largest_move_of_a_host_atom_Å": 0.07, "the_cell's_moment_μB": 5, "moment_on_the_guest_μB": 3.7, "highest_filled_orbital": {"eV": 1.18, "percent_on_the_guest": 74}, "lowest_empty_orbital": {"eV": 2.6, "percent_on_the_guest": 1}}}}, "HSE06": {"moments_and_shares": "Hirshfeld's and Voronoi's, in our DFT code", "nearest_atoms_of_the_replaced_atom_Å": {"Te": [2.63, 2.63, 2.64, 2.64]}, "by_charge": {"+1": {"nearest_atoms_Å": {"Te": [2.64, 2.65, 2.67, 2.67]}, "guest_off_its_site_Å": 0.06, "largest_move_of_a_host_atom_Å": 0.11, "the_cell's_moment_μB": 3, "moment_on_the_guest_μB": 3.56, "highest_filled_orbital": {"eV": -0.19, "percent_on_the_guest": 1}, "lowest_empty_orbital": {"eV": 0.56, "percent_on_the_guest": 33}}, "0": {"nearest_atoms_Å": {"Te": [2.66, 2.66, 2.7, 2.71]}, "guest_off_its_site_Å": 0.02, "largest_move_of_a_host_atom_Å": 0.07, "the_cell's_moment_μB": 4, "moment_on_the_guest_μB": 3.8, "highest_filled_orbital": {"eV": -0.13, "percent_on_the_guest": 25}, "lowest_empty_orbital": {"eV": 1.5, "percent_on_the_guest": 62}}, "-1": {"no_atom_moved_in_this_functional": true, "nearest_atoms_Å": {"Te": [2.69, 2.69, 2.69, 2.69]}, "guest_off_its_site_Å": 0.03, "largest_move_of_a_host_atom_Å": 0.07, "the_cell's_moment_μB": 5, "moment_on_the_guest_μB": 4.33, "highest_filled_orbital": {"eV": 0.96, "percent_on_the_guest": 56}, "lowest_empty_orbital": {"eV": 3.15, "percent_on_the_guest": 0}}}}, "DD-RSH-CAM": {"moments_and_shares": "Hirshfeld's and Voronoi's, in our DFT code", "nearest_atoms_of_the_replaced_atom_Å": {"Te": [2.63, 2.63, 2.64, 2.64]}, "by_charge": {"+1": {"is_settled": false, "nearest_atoms_Å": {"Te": [2.68, 2.69, 2.73, 2.73]}, "guest_off_its_site_Å": 0.05, "largest_move_of_a_host_atom_Å": 0.12, "the_cell's_moment_μB": 3, "moment_on_the_guest_μB": 3.75, "highest_filled_orbital": {"eV": -0.18, "percent_on_the_guest": 1}, "lowest_empty_orbital": {"eV": 0.47, "percent_on_the_guest": 8}}, "0": {"is_settled": false, "nearest_atoms_Å": {"Te": [2.69, 2.69, 2.73, 2.73]}, "guest_off_its_site_Å": 0.02, "largest_move_of_a_host_atom_Å": 0.1, "the_cell's_moment_μB": 4, "moment_on_the_guest_μB": 3.82, "highest_filled_orbital": {"eV": -0.16, "percent_on_the_guest": 1}, "lowest_empty_orbital": {"eV": 2.5, "percent_on_the_guest": 68}}, "-1": {"is_settled": false, "no_atom_moved_in_this_functional": true, "nearest_atoms_Å": {"Te": [2.69, 2.69, 2.69, 2.69]}, "guest_off_its_site_Å": 0.03, "largest_move_of_a_host_atom_Å": 0.07, "the_cell's_moment_μB": 5, "moment_on_the_guest_μB": 4.43, "highest_filled_orbital": {"eV": 0.79, "percent_on_the_guest": 47}, "lowest_empty_orbital": {"eV": 3.55, "percent_on_the_guest": 0}}}}}, "structure": {"host": {"relaxed_in": "r²SCAN+rVV10", "relaxed_by": "our DFT code", "cell": {"a": 6.081}, "sites": [["Zn", "4a", 0, 0, 0], ["Te", "4c", 0.25, 0.25, 0.25]], "starting_structure": "a measured one from the Crystallography Open Database"}, "defect_in_r²SCAN+rVV10": {"supercell_vectors_Å": [[9.122, 0.0, -9.122], [0.0, 9.122, -9.122], [9.122, 9.122, 0.0]], "the_16_nearest_atoms_from_the_guest_by_charge_Å": {"+1": [["Te", -1.59, 1.42, -1.58], ["Te", 1.58, 1.44, 1.59], ["Te", 1.52, -1.57, -1.54], ["Te", -1.54, -1.56, 1.53], ["Zn", 3.05, 3.0, -0.01], ["Zn", 0.01, 3.0, -3.06], ["Zn", -3.06, 3.0, 0.02], ["Zn", -0.02, 3.0, 3.06], ["Zn", 3.06, 0.0, -3.07], ["Zn", 3.05, -3.08, 0.03], ["Zn", -3.07, 0.0, 3.07], ["Zn", 0.02, -3.08, 3.06], ["Zn", -3.06, -3.09, -0.02], ["Zn", -0.03, -3.09, -3.06], ["Zn", 3.1, -0.08, 3.1], ["Zn", -3.11, -0.09, -3.1]], "0": [["Te", 1.53, -1.59, -1.53], ["Te", -1.51, -1.59, 1.54], ["Te", -1.55, 1.57, -1.56], ["Te", 1.55, 1.56, 1.57], ["Zn", 3.03, 0.02, -3.02], ["Zn", -3.02, 0.02, 3.03], ["Zn", -3.04, 0.02, -3.04], ["Zn", -3.05, -3.05, 0.0], ["Zn", 3.05, 0.02, 3.06], ["Zn", -3.04, 3.07, 0.0], ["Zn", 3.06, -3.05, 0.02], ["Zn", -0.01, -3.06, -3.06], ["Zn", 3.05, 3.07, 0.02], ["Zn", 0.0, 3.08, -3.04], ["Zn", 0.01, 3.07, 3.06], ["Zn", 0.03, -3.06, 3.07]], "-1": [["Te", 1.54, 1.56, 1.55], ["Te", 1.56, -1.54, -1.55], ["Te", -1.55, 1.57, -1.54], ["Te", -1.56, -1.54, 1.57], ["Zn", 0.03, -3.01, -3.03], ["Zn", -3.03, -3.01, 0.03], ["Zn", 3.04, -3.01, -0.02], ["Zn", -3.03, 0.06, -3.03], ["Zn", -0.02, -3.01, 3.05], ["Zn", 3.04, 0.0, -3.03], ["Zn", 3.03, 0.06, 3.04], ["Zn", -3.03, 0.0, 3.05], ["Zn", -0.02, 3.07, -3.02], ["Zn", 3.03, 3.06, 0.04], ["Zn", -3.03, 3.07, -0.02], ["Zn", 0.03, 3.06, 3.04]]}}}, "notes": {"on all the methods": ["Charges from +4 to −2 were calculated, in a supercell of 54 atoms whose images lie 12.9 Å apart. There, at one mean-value k-point, away from Γ, VASP relaxed 51 defect structures with PBEsol, and then, with r²SCAN+rVV10, the best at each charge that the defect held. A relaxation stops, often at its first step in the second functional, once it is predicted to gain under 4 meV more in the first or 8 meV in the second (16 after its first step), and that gain is counted. One that runs out of steps may have up to 50 meV left. The size correction (after Kumagai and Oba) uses a static permittivity of 10.3. Of the structures in PBEsol, 12 began from random distortions, at charges of +1, 0 and −1. Where PBEsol left other forms near the best there, the lowest few were relaxed in r²SCAN+rVV10 too. That stage found no clearly lower state that is counted.", "Every value leaves out spin–orbit coupling, which in r²SCAN+rVV10 narrows the host's gap by 0.27 eV (15%).", "The host was relaxed with its symmetry kept. On a coarser k-mesh that both codes took, VASP's gap with the supercell's PAW files differs from our DFT code's in HSE06 by −0.140 eV (−6.0%), and in DD-RSH-CAM by −0.109 eV (−3.9%). The conduction-band bottom is set by our DFT code's gap, so depths below it from VASP's cells would change by as much against VASP's own.", "DD-RSH-CAM's share of exact exchange comes from the electronic permittivity in r²SCAN, and wasn't made self-consistent. Fitted to the screening in the random-phase approximation on r²SCAN's bands, its inverse range is 1.19 Å⁻¹.", "The search can still miss a lower structure. In 91 settled defects of a random sample, twelve further random starting structures at each charge that they held lowered the least energy at some Fermi level by over 0.1 eV in 11, in r²SCAN's first supercell. The median of those falls was 0.4 eV (17% of the gap), and the largest 1.9 eV. Counting unstable charges too, 27 of 424 states fell by over 0.1 eV. This record's values include no such further random structures.", "To scale any error here, 0.1 eV is 4.3% of this crystal's gap in HSE06. The tests and other runs of ours that the methods' notes cite mostly used earlier builds of the programs."], "on r²SCAN+rVV10": ["Aligned by the mean electrostatic potential, HSE06's valence-band top lies 0.28 eV below r²SCAN+rVV10's, and its conduction-band bottom 0.21 eV above r²SCAN+rVV10's, whose gap is 1.84 eV with the supercell's settings. Unless it is said below, a deep level stays put while those edges move, so its depth changes by that edge's shift.", "With r²SCAN+rVV10, VASP also relaxed the states that are stable or nearly so in a larger supercell, of 128 atoms whose images lie 17.2 Å apart, and corrected them likewise. That changed their energies by +0.06 eV at +1, +0.06 eV at 0 and −0.03 eV at −1. The results include those changes, while the structures and the relaxation that follows a capture are the first cell's. Any other charge takes the change of the nearest one that was repeated. Counting from the valence-band top, the first cell alone gave (+1/0) at 0.41 eV; (0/−1) at 1.35 eV.", "At a charge of +1, with three unpaired electrons and 83% of the atoms' spin on one Cr, it has 4 Te at 2.67 Å, where Zn had 4 Te at 2.63 Å. At a charge of 0, with four unpaired electrons and 91% of the atoms' spin on one Cr, it has 4 Te at 2.69 Å, where Zn had 4 Te at 2.63 Å. At a charge of −1, with five unpaired electrons and 93% of the atoms' spin on one Cr, it has 4 Te at 2.69 Å, where Zn had 4 Te at 2.63 Å.", "At a charge of −1 the defect can capture a hole from the valence-band top, which frees 1.26 eV. The atoms then move, by 1.8 amu^½ Å in mass-weighted distance, and give 0.12 eV to phonons, so the emission peaks at 1.15 eV. Of that relaxation, 0.05 eV is the correction for the cell's size, mostly for the ions' polarisation beyond it. The motion and its forces are only those within the cell. They relax too little within the cell for the phonons' energy to be told from noise, but by a classical estimate the band is 0.18 eV wide at half its height at 300 K. As it came, that energy is 21 meV, for a Huang–Rhys factor of 5.5, which is only for information. The two states' parabolas cross 2.8 eV up, which is the classical barrier to capture without light. Any error in HSE06's gap passes into these energies. This isn't the light of a transition within Cr's own d or f shells, which wasn't calculated. With so little relaxation the barrier can't be told from noise either. In our tests of an earlier version of this method in GaN, emission peaks were 0.15 to 0.9 eV too low, or 4 to 26% of its gap.", "Where Cr has a partly filled d or f shell, its levels are less sure, since r²SCAN misplaces such a shell. At a charge of +2 a state with four unpaired electrons lay lowest in PBEsol, but had some of its charge in a band. So the one that was kept, with two unpaired electrons, may be an excited state, and that charge more stable than it seems.", "No formation energy is given at a charge of +4 or −2, where the spin that lay lowest in PBEsol had some of its charge in a band, so that the one that was kept may be an excited state.", "With the Fermi level less than 0.12 eV below the conduction-band bottom its energy is below zero, so it would form until it had pushed the Fermi level back.", "At a charge of +2, where it isn't stable, the last carriers may be the band's own, which only so small a cell holds near the defect.", "The chemical potentials rest on energies at 0 K in r²SCAN+rVV10, by our DFT code, of the elements, the host and any competing phases, each relaxed within its symmetry and searched for lower magnetic states in small cells. Those phases were picked from lists of known and predicted crystals by earlier calculations and learned potentials' estimates, so one may have been missed. Unmeasured cells that seem to be only the host with a little of the guest weren't counted.", "Only the nearest neighbours are listed, so longer bonds may be left out."], "on HSE06": ["Our DFT code then relaxed the perfect cell and nine of the defect's structures in HSE06, on the same lattice but without dispersion forces. The perfect cell's atoms hardly moved. The valence-band top is the perfect cell's highest level, moved by HSE06's step from its k-point to the true top, and the gap of 2.3 eV is HSE06's by our DFT code.", "At each structure's end our DFT code searched for a lower electronic state, with the net spin free. The atoms were held in that search, so it can miss a state that is lower only once they have moved. For the states that count it found none more than 0.03 eV lower.", "With r²SCAN+rVV10, VASP also relaxed the states that are stable or nearly so in a larger supercell, of 128 atoms whose images lie 17.2 Å apart, and corrected them likewise. That changed their energies by +0.06 eV at +1, +0.06 eV at 0 and −0.03 eV at −1. HSE06 wasn't run in that cell, and its energies at those charges are given the same changes. Any other charge takes the change of the nearest one that was repeated.", "As the Fermi level rises through the gap, the defect's charge goes from +1 to 0, then −1. (+1/0) lies 0.08 eV above the valence-band top and 2.25 eV below the conduction-band bottom. (0/−1) lies 1.27 eV above the valence-band top and 1.05 eV below the conduction-band bottom.", "Counting from the valence-band top, the study from r²SCAN+rVV10's energies, in the same gap, has (+1/0) at 0.41 eV; (0/−1) at 1.26 eV.", "At a charge of +1, with three unpaired electrons and 85% of the atoms' spin on one Cr, it has 4 Te at 2.64 to 2.67 Å, where Zn had 4 Te at 2.63 Å. At a charge of 0, with four unpaired electrons and 94% of the atoms' spin on one Cr, it has 4 Te at 2.66 to 2.71 Å, where Zn had 4 Te at 2.63 Å. At a charge of −1, with five unpaired electrons and 87% of the atoms' spin on one Cr, it has 4 Te at 2.69 Å, where Zn had 4 Te at 2.63 Å.", "In HSE06 some of the charge is in a band at a charge of +4 and −2, so those are left out.", "The defect's own relaxation in HSE06 gained 0.01 eV at +2, 0.01 eV at +1, 0.00 eV at 0 and 0.00 eV at −1.", "At a charge of −1 the defect can capture a hole from the valence-band top, which frees 1.27 eV. The atoms then move, by 1.8 amu^½ Å in mass-weighted distance, and give 0.13 eV to phonons, so the emission peaks at 1.14 eV. Of that relaxation, 0.06 eV is the correction for the cell's size, mostly for the ions' polarisation beyond it. The motion and its forces are only those within the cell. They relax too little within the cell for the phonons' energy to be told from noise, but by a classical estimate the band is 0.19 eV wide at half its height at 300 K. As it came, that energy is 21 meV, for a Huang–Rhys factor of 6.3, which is only for information. The two states' parabolas cross 2.5 eV up, which is the classical barrier to capture without light. Any error in HSE06's gap passes into these energies. This isn't the light of a transition within Cr's own d or f shells, which wasn't calculated. With so little relaxation the barrier can't be told from noise either. This hybrid's light, as it's calculated here, wasn't checked against measurement.", "Where Cr has a partly filled d or f shell, its levels are less sure, since its starting structures and spins come from semilocal functionals, and a hybrid too can misplace such a shell.", "The level (+1/0) lies so near the valence-band top that the charge +1 may not be stable.", "Only the nearest neighbours are listed, so longer bonds may be left out."], "on DD-RSH-CAM": ["Our DFT code then relaxed the perfect cell and nine of the defect's structures in DD-RSH-CAM, on the same lattice but without dispersion forces. The perfect cell's atoms hardly moved. The valence-band top is the perfect cell's highest level, moved by DD-RSH-CAM's step from its k-point to the true top, and the gap of 2.8 eV is DD-RSH-CAM's by our DFT code. DD-RSH-CAM's share of exact exchange falls from 100% at short range to 13% at long range, which is the inverse of the crystal's electronic permittivity, and is half way between at 0.4 Å.", "At each structure's end our DFT code searched for a lower electronic state, with the net spin free. The atoms were held in that search, so it can miss a state that is lower only once they have moved. For the states that count it found none more than 0.03 eV lower.", "With r²SCAN+rVV10, VASP also relaxed the states that are stable or nearly so in a larger supercell, of 128 atoms whose images lie 17.2 Å apart, and corrected them likewise. That changed their energies by +0.06 eV at +1, +0.06 eV at 0 and −0.03 eV at −1. DD-RSH-CAM wasn't run in that cell, and its energies at those charges are given the same changes. Any other charge takes the change of the nearest one that was repeated.", "Its levels in DD-RSH-CAM aren't settled, since at a charge of +1 a carrier has a wide orbital, which in so small a cell gains up to 0.2 eV too much by exchange with itself.", "Counting from the valence-band top, the study from r²SCAN+rVV10's energies, in HSE06's gap of 2.3 eV, has (+1/0) at 0.41 eV; (0/−1) at 1.26 eV. That puts (+1/0) 1.91 eV and (0/−1) 1.06 eV below HSE06's conduction-band bottom.", "These further numbers aren't settled. By DD-RSH-CAM's own states, at +4, +2, +1, 0, −1 and −2, (+1/0) lies 0.07 eV above the valence-band top, and (0/−1) lies 1.10 eV below the conduction-band bottom. The energy of so spread a hole depends on the cell. At its one k-point, the perfect crystal's highest filled level lies 0.11 eV below the valence-band top, and the hole gains up to 0.20 eV by exchange with itself."]}, "run_times": ["HSE06 single point, with a search for lower states, in our DFT code, 2 runs (54 atoms): 14 to 37 s each on one H200.", "HSE06 relaxation, with a search for lower states, in our DFT code (54 atoms): 11 s on one H100.", "HSE06 band edges of the host in our DFT code (2 atoms): 5 s on 16 vCPUs (AMD EPYC).", "HSE06 relaxation, with a search for lower states, in our DFT code, 9 runs (54 atoms): 18 to 41 s each on one H200.", "DD-RSH-CAM single point, with a search for lower states, in our DFT code (54 atoms): 19 s on one H200.", "DD-RSH-CAM relaxation, with a search for lower states, in our DFT code, 10 runs (54 atoms): 18 to 75 s each on one H200.", "DD-RSH-CAM band edges of the host in our DFT code (2 atoms): 7 s on 16 vCPUs (AMD EPYC).", "HSE06 single point of a reference in our DFT code, 2 runs (2 atoms): 23 to 29 s each on 8 vCPUs (AMD EPYC).", "r²SCAN+rVV10 single point, with a search for lower states, in our DFT code, 4 runs (54 atoms): 51 to 260 s each on 8 vCPUs (AMD EPYC, Intel Xeon).", "r²SCAN+rVV10 single point of a reference in our DFT code, 2 runs (2 atoms): 6 to 7 s each on 8 vCPUs (AMD EPYC, Intel Xeon)."]}